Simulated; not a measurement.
{"material": "amorphous Ge₁₉Sn₁₅Te₆₆", "family": "selector and phase-change alloys", "design": {"base": "Te", "second": "Sn", "second_percent": 15, "third": "Ge", "third_percent": 19, "fourth": null, "fourth_percent": 0}, "nominal_atomic_percent": {"Ge": 19.0, "Sn": 15.0, "Te": 66.0}, "method": "One cell of this glass, which learned potentials quenched from the melt and DFT then relaxed. One cell's values scatter about the glass's. The melts were cooled under a load, which was chosen to bring six trial glasses near their measured densities. So fast a quench leaves more disorder than a real glass has, and the composition may really crystallise or unmix. VASP then calculated the cells in r²SCAN+rVV10 at one k-point, without spin. A cell counts as relaxed if no force is over 0.15 eV/Å. A learned potential proposes how the ions follow a strain or a field, and directions in which it slides are pinned. That can leave one cell's modulus a fifth too high. The moduli are Voigt's averages, an upper bound. Neighbours are counted within 0.4 Å of the sum of their covalent radii but not across four-membered rings, and their means are over the atoms. The mean bond length averages each kind of bond's median. The formation energy is from the elements' crystals and molecules, whose runs had their own cutoff and k-meshes, with no correction. The electrons' responses are plain r²SCAN's. The spectrum is of independent electrons on a finer mesh, with the empty bands raised by HSE06's shift. Tauc's line is fitted where α is 100,000 to 400,000 per cm. The index is at 1550 nm, from that spectrum alone. The index leaves out the defects' absorption, below the Tauc gap or under 0.25 eV in r²SCAN. A nearly gapless cell's index can be a fifth from the others'.", "check_against_measurements": {"summary": "Against measurements on chalcogenide films and glasses, this method's mean error, and its root-mean-square error in a change, were: density 3% low and 4% (32 cases, and 1 with no value); Young's modulus 14% low and 20% (32 cases); index 7% high and 11% (18 cases); dielectric constant κ 4% high and 24% (8 cases, and 2 with no value); Tauc gap 22% low and 29% (27 cases). Over amorphous materials of all sorts, they were 1% high and 2% for 50 bond lengths, and 1% high and 13% for 53 coordination numbers. Between like materials the Tauc gap did no better than predicting no change. There were too few cases to judge dielectric constant κ. No formation energy or thermal conductivity was compared.", "properties": {"density": {"bar": "met", "least_change_taken_as_resolved": "10%"}, "Young's modulus": {"bar": "missed, with an error in a change of 20%, against a bar of 13% and 44% for predicting no change", "least_change_taken_as_resolved": "22%"}, "refractive index": {"bar": "missed, with an error in a change of 11%, against a bar of 3.5% and 22% for predicting no change", "least_change_taken_as_resolved": "13%"}, "mean bond length": {"bar": "missed, with an error in a change of 2.7% among films, against a bar of 2% and 22% for predicting no change", "least_change_taken_as_resolved": "4%"}, "mean coordination number": {"bar": "missed, with an error in a change of 13% (15% among films), against a bar of 10% and 69% for predicting no change", "least_change_taken_as_resolved": "17%"}}, "failed": {"Tauc gap, between like materials": "an error in a change of 29%, against a bar of 9% and 24% for predicting no change"}}, "atoms_in_the_cell": {"Ge": 19, "Sn": 15, "Te": 66}, "density_g_per_cm3": 5.705, "youngs_modulus_gpa": 25.04, "mean_coordination": 2.82, "mean_bond_length_angstrom": 2.805, "formation_energy_ev_per_atom": -0.008, "bulk_modulus_gpa": 20.26, "shear_modulus_gpa": 9.675, "failures": [], "structure_from_the_learned_potential": {"cubic_cell_side_angstrom": 14.872, "positions_angstrom": {"Ge": [[3.381, 7.911, 1.37], [11.907, 4.307, 7.628], [13.032, 12.481, 3.546], [4.598, 3.394, 5.422], [7.192, 9.951, 10.491], [9.795, 4.815, 6.46], [10.729, 9.716, 10.436], [14.046, 13.46, 7.402], [3.565, 10.239, 9.867], [7.152, 3.519, 1.84], [5.743, 10.634, 6.521], [12.087, 1.964, 8.717], [0.694, 5.691, 8.83], [13.614, 7.032, 6.29], [0.769, 1.019, 3.343], [6.622, 1.077, 1.677], [14.789, 0.257, 11.025], [14.452, 8.465, 2.822], [13.886, 13.821, 14.515]], "Sn": [[12.049, 2.196, 12.359], [1.248, 10.913, 0.416], [3.943, 6.513, 12.013], [3.272, 14.087, 13.973], [9.776, 10.514, 13.891], [7.831, 13.572, 5.566], [7.762, 10.345, 3.097], [7.547, 2.075, 8.478], [2.216, 6.093, 4.548], [2.261, 1.707, 8.241], [5.27, 13.913, 9.429], [10.975, 1.443, 1.837], [9.32, 9.208, 6.803], [4.45, 2.648, 12.937], [5.664, 10.15, 14.354]], "Te": [[8.222, 3.94, 12.931], [6.086, 4.825, 3.826], [1.014, 13.468, 9.209], [12.147, 14.871, 4.443], [12.615, 6.663, 8.723], [1.194, 7.639, 6.972], [1.989, 3.192, 5.123], [9.958, 6.902, 4.997], [14.737, 1.329, 13.806], [11.351, 6.117, 11.655], [3.837, 12.065, 1.066], [3.151, 5.305, 1.481], [9.48, 11.852, 11.194], [10.314, 3.472, 10.478], [2.686, 8.73, 13.876], [1.089, 7.13, 11.108], [11.316, 13.526, 0.037], [9.512, 2.741, 4.862], [6.072, 4.139, 11.041], [12.94, 9.137, 4.821], [9.737, 0.974, 7.115], [13.613, 2.617, 1.234], [4.579, 0.797, 3.215], [7.908, 8.351, 13.043], [1.919, 4.139, 12.392], [9.667, 4.174, 2.093], [14.612, 2.69, 9.802], [13.41, 4.53, 5.476], [6.121, 4.777, 14.679], [5.045, 8.147, 9.658], [5.581, 12.003, 4.293], [8.997, 7.943, 9.542], [7.559, 0.372, 10.659], [7.756, 4.842, 8.079], [3.327, 4.459, 9.084], [13.827, 1.048, 6.498], [0.21, 12.084, 5.38], [0.169, 13.429, 1.954], [6.148, 0.297, 14.091], [3.385, 11.205, 7.447], [12.248, 10.079, 8.278], [4.808, 11.872, 11.55], [0.194, 12.22, 12.881], [7.496, 11.608, 8.246], [0.766, 5.365, 14.863], [12.449, 4.725, 13.888], [6.73, 8.388, 5.715], [11.575, 12.73, 7.896], [2.695, 1.463, 1.303], [8.52, 14.662, 2.843], [9.888, 0.993, 13.947], [12.172, 14.571, 10.787], [10.447, 8.848, 1.722], [2.195, 14.059, 4.999], [14.361, 5.912, 2.623], [7.686, 12.02, 0.542], [3.326, 0.796, 10.876], [12.256, 8.848, 12.328], [9.346, 6.923, 0.158], [5.883, 8.275, 1.77], [5.299, 1.248, 6.854], [13.417, 9.641, 0.77], [9.849, 11.568, 4.785], [2.066, 9.273, 3.26], [4.455, 5.673, 6.839], [1.046, 9.87, 10.444]]}}, "structure_relaxed_by_dft": {"cubic_cell_side_angstrom": 14.994, "positions_angstrom": {"Ge": [[3.3, 8.019, 1.285], [12.189, 4.314, 7.552], [13.223, 12.452, 3.57], [4.649, 3.441, 5.525], [7.322, 10.075, 10.601], [10.021, 4.794, 6.485], [10.871, 9.77, 10.512], [14.236, 13.589, 7.495], [3.631, 10.254, 9.972], [7.149, 3.545, 1.882], [5.797, 10.811, 6.565], [12.295, 2.061, 8.776], [0.804, 5.651, 8.745], [13.834, 7.103, 6.284], [0.79, 1.05, 3.484], [6.621, 1.082, 1.757], [14.911, 0.354, 11.138], [14.418, 8.582, 2.731], [13.997, 13.971, 14.63]], "Sn": [[12.095, 2.089, 12.531], [1.195, 11.082, 0.473], [3.787, 6.619, 12.286], [3.065, 14.343, 14.15], [9.852, 10.61, 13.979], [7.844, 13.725, 5.683], [7.76, 10.45, 3.065], [7.627, 1.968, 8.517], [2.805, 6.348, 4.871], [2.274, 1.806, 8.322], [5.275, 13.918, 9.424], [11.014, 1.483, 1.947], [9.395, 9.285, 6.79], [4.615, 2.635, 12.82], [5.653, 10.32, 14.444]], "Te": [[8.276, 4.004, 13.089], [6.147, 4.855, 3.899], [1.034, 13.596, 9.39], [12.127, 14.759, 4.588], [12.801, 6.655, 8.713], [1.307, 7.743, 7.011], [2.0, 3.483, 5.308], [9.908, 6.932, 5.01], [14.913, 1.335, 13.885], [11.458, 6.015, 11.572], [3.769, 12.288, 1.012], [3.048, 5.437, 1.513], [9.63, 11.918, 11.261], [10.462, 3.289, 10.568], [2.512, 8.879, 13.95], [1.064, 7.04, 11.114], [11.427, 13.655, 0.146], [9.605, 2.719, 4.901], [6.236, 4.248, 11.109], [13.047, 9.203, 4.868], [9.829, 0.895, 7.179], [13.56, 2.691, 1.166], [4.529, 0.963, 3.3], [7.961, 8.469, 13.184], [2.094, 4.0, 12.635], [9.65, 4.209, 2.192], [14.797, 2.778, 9.908], [13.639, 4.623, 5.362], [6.128, 4.764, 14.78], [5.12, 8.15, 9.919], [5.619, 12.119, 4.302], [9.065, 8.117, 9.536], [7.546, 0.259, 10.698], [8.071, 4.733, 8.226], [3.422, 4.456, 9.231], [14.031, 0.939, 6.287], [0.283, 12.164, 5.466], [0.138, 13.653, 1.997], [5.973, 0.351, 14.256], [3.392, 11.146, 7.524], [12.353, 10.231, 8.345], [4.77, 11.998, 11.59], [0.195, 12.312, 13.022], [7.521, 11.816, 8.292], [0.66, 5.424, 0.092], [12.442, 4.618, 13.985], [6.777, 8.53, 5.815], [11.711, 12.845, 7.857], [2.66, 1.563, 1.353], [8.56, 14.766, 2.875], [9.978, 0.929, 14.161], [12.378, 14.592, 11.093], [10.628, 8.845, 1.723], [2.258, 14.099, 4.896], [14.048, 6.055, 2.364], [7.778, 12.114, 0.469], [3.368, 0.782, 10.916], [12.379, 8.711, 12.323], [9.597, 6.988, 0.029], [5.777, 8.454, 1.761], [5.372, 1.256, 6.89], [13.308, 9.976, 0.802], [9.877, 11.749, 4.839], [1.949, 9.322, 3.19], [4.773, 5.662, 7.099], [1.103, 9.802, 10.605]]}}, "run_times": ["melt and quench on a learned NEP in LAMMPS, and an anneal on PET-MAD-S 1.6, 6 runs (100 atoms): 894 to 1,059 s each on 4 vCPUs (AMD EPYC).", "r²SCAN+rVV10 relaxation in VASP, 6 runs (100 atoms): 628 to 1,205 s each on 16 vCPUs (AMD EPYC, Intel Xeon).", "a step, with no result, 4 runs: 55 to 152 s each on 16 vCPUs (AMD EPYC, Intel Xeon).", "r²SCAN+rVV10 elastic constants in VASP, 6 runs (100 atoms): 1,011 to 2,055 s each on 16 vCPUs (AMD EPYC, Intel Xeon).", "HSE06 levels in VASP, 4 runs (100 atoms): 238 to 288 s each on 16 vCPUs (AMD EPYC).", "r²SCAN optical spectrum in VASP, 4 runs (100 atoms): 468 to 748 s each on 16 vCPUs (AMD EPYC, Intel Xeon)."]}